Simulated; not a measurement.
{"formula": "YMnCl6", "space_group": "C2", "property": "relaxed structure and formation energy", "method": {"name": "r²SCAN+U+rVV10 (U = 1.7 eV on Mn)", "program": "dft", "known_error": "On oxides and halides with a U in our tests, it missed measured formation enthalpies by 0.03 eV per atom and volumes by 2% on average. Its competing phases and elements may have used any of our builds. Put on one zero, their energies agreed within 0.13 meV per atom in nine of ten, but about one magnetic run in fifty ended in another state."}, "notes": ["A learned potential took the relaxation's first steps, and DFT finished it. No distortion of lower symmetry was looked for, except any that an order of spins or orbitals brings, so the crystal may be unstable against one.", "The hull is built from a list of measured and predicted phases of these elements, in the same method. Most of those were relaxed by a learned potential and then loosely by DFT, which in a few left the potential's cell as it was.", "The energies of the metals with a U, and of O₂, F₂ and Cl₂, each have a shift that is fitted to measured formation enthalpies.", "A label such as Cl1 counts that element's sites, in the structure's order.", "Through its 6 Cl, Y shares edges with 3 Mn. Through its 6 Cl, Mn shares edges with 3 Y.", "Our list of phases has no other structure of this formula, so none was compared.", "In our tests on five chlorides and bromides, the gap in r²SCAN with a U was up to 1.5 eV too narrow.", "r²SCAN+U+rVV10 can choose the wrong magnetic order, or give one to a crystal that really has none."], "caution": "Some of these results are doubtful; see the notes after them.", "values": {"formation_energy_eV_per_atom": -1.896, "energy_above_hull_meV_per_atom": 41, "band_gap_eV": 0.39, "gap_is_direct": false, "least_direct_gap_eV": 0.55, "density_g_per_cm3": 2.84, "volume_Å3_per_atom": 26.1, "magnetic_order": "ferromagnetic", "kind_of_order_is_decided_in_this_method": false, "net_moment_μB_per_formula_unit": 4.0, "dimensions_of_bonding": 2, "is_polar": true, "nearest_neighbours_Å": {"Mn–Cl": 2.29, "Y–Cl": 2.6}, "neighbours": {"Y": "6 Cl (2 at 2.60, 2 at 2.62 and 2 at 2.71 Å) [YCl₆ octahedron, angles 78 to 95°]", "Mn": "6 Cl (2 at 2.29, 2 at 2.46 and 2 at 2.48 Å) [MnCl₆ octahedron]", "Cl1": "1 Mn at 2.29 Å and 1 Y at 2.71 Å", "Cl2": "1 Mn at 2.48 Å and 1 Y at 2.60 Å", "Cl3": "1 Mn at 2.46 Å and 1 Y at 2.62 Å"}, "shortest_distances_of_other_pairs_Å": {"Y–Mn": 3.69}, "lowest_mixture_of_other_formulas": [{"formula": "MnCl3", "space_group": "P-1", "share_of_atoms": 0.5, "formation_energy_eV_per_atom": -1.253, "structure_is_by_analogy": true}, {"formula": "YCl3", "space_group": "Cmcm", "share_of_atoms": 0.5, "formation_energy_eV_per_atom": -2.621, "structure_is_from": "our own calculations"}], "energy_above_that_mixture_meV_per_atom": 41}, "structure": {"cell": {"a": 6.322, "b": 11.404, "c": 6.097, "beta": 108.21}, "sites": [["Y", "2a", 0, 0, 0], ["Mn", "2a", 0, 0.3239, 0], ["Cl", "4c", 0.2275, 0.326, 0.7728], ["Cl", "4c", 0.2283, 0.169, 0.2505], ["Cl", "4c", 0.2362, 0.4729, 0.2521]], "relaxed_in": "r²SCAN+U+rVV10 (U = 1.7 eV on Mn)", "before_relaxation": {"source": "a calculated one from the Open Quantum Materials Database", "space_group": "C2", "cell": {"a": 6.431, "b": 11.349, "c": 6.283, "beta": 108.68}, "sites": [["Y", "2a", 0, 0, 0], ["Mn", "2a", 0, 0.3272, 0], ["Cl", "4c", 0.2168, 0.3298, 0.7755], ["Cl", "4c", 0.2225, 0.1721, 0.2417], ["Cl", "4c", 0.2377, 0.475, 0.2441]]}}, "notes_on_the_results": {"notes": ["The strongest bonds, judged by their lengths, form layers, and the shortest contact between those is Cl–Cl at 3.61 Å.", "The formation energy is relative to hcp Y (ferromagnetic in r²SCAN+rVV10, unlike the real metal; the moments lower that metal by about 40 meV per Y atom), Mn's fitted energy and Cl₂'s fitted energy.", "The YCl₃ in the mixture lies 29 meV per atom below a measured form, which is in space group C2/m (COD 1528118).", "The magnetic order is undecided, since the lowest states are too close to rank with confidence.", "The gap depends on the order: in r²SCAN+U+rVV10 and on the same k-points, another state, with opposed spins and no net moment, has a gap that is 0.13 eV wider.", "Occupations of the d shells' natural orbitals, out of 1 for each spin, with U = 1.7 eV on Mn: Mn, majority 1.00 × 3, 0.99, 0.61 and minority 0.23, 0.16, 0.06 × 2, 0.04.", "The electrons with a U may settle in several states, and this is the lowest that a search found in this cell.", "The band gap is indirect, from the zone-boundary point k = (0, 1, 0) to a point near k = (0.34, 0, −0.28). Both edges of the gap belong to the majority spin. The least direct gap within one spin lies at a point near k = (0.34, 0, −0.39). Here k is in the reciprocal axes of the conventional cell."]}, "run_times": {"relaxation_and_ground_state": ["The learned potential PET-OMat, first guess at the structure, which DFT may not use (8 atoms): 13 s on 4 vCPUs (AMD EPYC).", "r²SCAN+U+rVV10 single point, 5 runs (8 atoms, spin-polarised): from 8 s (3×3×3 k-mesh, light settings) to 19 s (36 k-points) on 4 vCPUs (Intel Xeon), summing to 75 s.", "r²SCAN+U+rVV10 single point, 6 runs (spin-polarised): from 5 s to 17 s (both of those: 16 atoms, 32 k-points, light settings) on 16 vCPUs, summing to 81 s.", "r²SCAN+U+rVV10 search for the lowest filling of the orbitals, 2 runs (8 atoms, 18 k-points, spin-polarised, light settings): 18 to 22 s each on 4 vCPUs (Intel Xeon).", "r²SCAN+U+rVV10 relaxation, 4 runs (spin-polarised): from 14 s (8 atoms, 96 k-points, 2 steps) to 38 s (8 atoms, 100 k-points, 11 steps) on 16 vCPUs (Intel Xeon), summing to 94 s.", "r²SCAN+U+rVV10 single point with band energies, 3 runs (8 atoms, 192 k-points, spin-polarised): from 11 s (bands at 37 k-points) to 33 s (bands at 187 k-points) on 16 vCPUs, summing to 62 s.", "Together these used 72 vCPU-minutes."]}}